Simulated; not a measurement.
{"formula": "Hg2GeSiAs4", "space_group": "I-4", "property": "surface energy and work function", "of": {"face": "(1 1 0)", "terminations": ["half a plane of As, with HgGe at 0.16 Å beneath it as cut", "half a plane of As, with As at 1.82 Å and HgSi at 1.93 Å beneath it as cut"]}, "method": {"name": "r²SCAN+rVV10 on a slab", "program": "dft", "known_error": "In our r²SCAN tests, work functions were 0.2 eV too low on average and up to 0.7 (37 faces of 16 crystals), and five elements' mean surface energies within 21% of measurement; compounds' are untested."}, "notes": ["The surface stress is rough: in our test on one face of a metal, it went from 0.8 to 1.9 N/m with the mesh and the thickness.", "The cut leaves half of one plane on each side, and a face that ends in a whole plane can have very different values.", "The cut breaks 6.4 Hg–As (2.63 to 2.64 Å), 3.2 Ge–As (2.44 Å) and 1.1 Si–As (2.37 Å) bonds per nm², for the two new faces together.", "The slab's two sides differ, so its energy and stress are their means, and any pair of numbers is in the order of the terminations.", "The slab is bare and stoichiometric. A learned potential (PET-OMat) chose its cut and starting positions, from which r²SCAN+rVV10 relaxed it, with its middle held. A reconstruction may have been missed, and no other thickness was tried.", "The values leave out spin–orbit coupling."], "caution": "Some of these results are doubtful; see the notes after them.", "values": {"mean_surface_energy_J_per_m2": 0.79, "work_function_eV": [4.89, 4.99], "mean_tensile_surface_stress_averaged_over_directions_N_per_m": 0.7, "outer_atoms_move_out_from_slab_middle_A": [{"As": 0.32}, {"As": -1.24}]}, "structure": {"cell": {"a": 5.916, "c": 11.156}, "sites": [["Hg", "2a", 0, 0, 0], ["Hg", "2c", 0, 0.5, 0.25], ["Ge", "2b", 0, 0, 0.5], ["Si", "2d", 0, 0.5, 0.75], ["As", "8g", 0.2171, 0.2558, 0.6277]], "relaxed_in": "r²SCAN+rVV10", "starting_structure": "a calculated one from the Open Quantum Materials Database", "slab": {"atoms": 48, "thickness_A": 12.5, "surface_cell": {"a": 6.97, "b": 13.73, "gamma": 102.9}}}, "ground_state": {"method": "r²SCAN+rVV10", "program": "dft", "energy_above_hull_meV_per_atom": 47, "magnetic_order": "none"}, "notes_on_the_results": {"notes": ["Relaxing forms new As–As bonds of 2.44 Å.", "It moves As atoms by up to 1.3 Å, so the values are of a face that has rearranged, and may no longer end as it was cut.", "Another cut of this face gives 0.65 J/m², as the mean of its two sides.", "Another cut of this face gives 0.79 J/m².", "The remaining notes are on the crystal's structure and ground state.", "The ground state's bands, in r²SCAN+rVV10, touch or overlap only slightly, and that functional can close a real gap."]}, "run_times": {"this_property": ["The learned potential PET-OMat, first guess at the structure, which DFT may not use (8 atoms): 14 s on 4 vCPUs (AMD EPYC).", "The learned potential PET-OMat, screening and relaxations of candidate slabs, 3 runs (at most 128 atoms): from 1.7 min (1 face) to 8.3 min (14 faces) on 16 vCPUs (AMD EPYC), summing to 12 min.", "r²SCAN+rVV10 relaxation in a fixed cell, 8 runs (cell with vacuum): from 64 s (24 atoms, 42 k-points, 8 steps) to 6.6 min (48 atoms, 25 k-points, 15 steps) on 16 vCPUs (AMD EPYC), summing to 26 min.", "r²SCAN+rVV10 single point, 14 runs: from 28 s (8 atoms, 1,024 k-points) to 3.7 min (48 atoms, 50 k-points, cell with vacuum) on 16 vCPUs (AMD EPYC), summing to 21 min.", "r²SCAN+rVV10 single point with band energies, 5 runs (cell with vacuum): from 83 s (24 atoms, 64 k-points, bands at 20 k-points) to 3.6 min (48 atoms, 49 k-points, bands at 20 k-points) on 16 vCPUs (AMD EPYC), summing to 13 min.", "Together these used 19 vCPU-hours.", "These runs were for 8 cuts of its faces together."]}}